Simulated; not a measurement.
{"step": "CH3NC(CH2)O* + O* → CH3NC(CH)O* + OH*", "face": "Ru(10-11)", "about": "Part of a network of reactions for the thermal atomic layer deposition of Ru on itself. The slab was cut from the crystal at rev-vdW-DF2's lattice (a = 2.711, c = 4.276 Å), and is 6.5 Å thick, with its lowest 50% of atoms held. In rev-vdW-DF2 its surface energy is 10% above that of the lowest face that was tried, (0001). In rev-vdW-DF2's tests of this slab with Cl, CO and an adatom, a finer k-mesh than the energies' moved an energy of adsorption by up to 0.02 eV (1.0%), a wider cell (where the site was the same) by 0.008 eV (0.4%), and more held layers by 0.09 eV (4.8%), where the percentages are of those energies' mean size.", "method": "Plane-wave PAW DFT in our DFT code. rev-vdW-DF2 made the structures and vibrations, from starts that learned potentials proposed, and r²SCAN+rVV10, optB88-vdW and RPBE are single points on those structures. optB88-vdW is close kin to rev-vdW-DF2, so their agreement shows little, and RPBE has no dispersion, so it binds large fragments too weakly. A star marks what is adsorbed. Each fragment is alone in its cell on a clean face, where a film that grows is crowded and rough. Energies are electronic, with no zero-point energy unless they say so. The slab is Ru56, with its lowest 28 atoms held, in a cell of 0.93 nm² by 22.5 Å, with a dipole correction. Its k-mesh is 2×2 shifted for structures and 3×3 for energies, which are extrapolated from a Gaussian smearing of 0.2 eV. Each energy had a search for lower electronic states. rev-vdW-DF2's also tested for a magnet, and the other methods have spin only where it found one. Wavenumbers are with the slab held still, so by the reduced mass the stretch of a bond to one of its atoms is too low, by up to about half where that atom is much the lighter. Reactants and products are each at their lowest found, and apart, from runs that aren't among those timed here. Atoms count as bonded within 1.22 times the sum of their covalent radii plus 0.1 Å, and hollows of different stacking aren't told apart.", "search": "The learned potential PET-MAD began 18 scans and 40 guesses with the bonds half made, and refined the lowest, which it also tried at 24 other places. Another learned potential climbed from 32 copies of the lowest tops. DFT tried 4 of the lowest paths, and a lower one may exist. Moves between sites and conformers are taken to be faster than the step. One calculator jumped between all these structures, which is the likely cause of any warning on its trajectory's energy.", "known_errors": ["Against 15 barriers of small molecules on Ru, Rh, Ir and NiAl, derived from measurements (three are those of functionals that match molecular beams, one of them RPBE), the mean absolute error was 0.41 eV (46% of the mean size) in rev-vdW-DF2, 0.50 (55%) in r²SCAN+rVV10, 0.35 (39%) in optB88-vdW and 0.16 (18%) in RPBE. On average rev-vdW-DF2 put the 7 from the gas 0.56 eV (77%) too low, the 5 splittings on the surface 0.29 eV (31%) too low and the 3 recombinations 0.28 eV (22%) too high. In rev-vdW-DF2, 29 differences between them of over 0.2 eV (0.87 on average) were 58% off, and 86% had the right sign. So rev-vdW-DF2 missed our pass mark (0.2 eV and 25%, with differences under 50% off and 85% right in sign). RPBE met it. Trends between faces are barely tested. No measured case had a halogen, a precursor or a large ligand, or was on Mo or a silicide.", "A random 162 steps were searched again on PET-MAD alone, about three times as hard and from another seed. In rev-vdW-DF2 its top was over 0.1 eV lower (about 14% of a typical barrier) in 24, and that much higher in 11. Only 10 of the lower ones were converged saddles that lead to the products, and those were at most 0.5 eV lower.", "As a test of the program alone, VASP made r²SCAN+rVV10 single points on the same structures for 1099 steps of smaller fragments without spin. Its barriers differed from our DFT code's by a mean 0.004 eV (0.6% of their mean size), and by at most 0.03."], "outcome": "The top is a saddle that was converged on DFT's forces, with a negative curvature along its mode. DFT relaxations from its two sides gave the structures before and after it. Those could stop at 0.05 eV/Å, so either may be a shelf and no true minimum.", "top_above_the_reactants_eV": {"rev-vdW-DF2": 1.41, "r²SCAN+rVV10": 1.5, "optB88-vdW": 1.43, "RPBE": 1.3, "range": "0.20 eV, 14% of their mean size (0.09 eV without RPBE)"}, "reaction_energy_eV": {"rev-vdW-DF2": 0.46, "r²SCAN+rVV10": 0.45, "optB88-vdW": 0.43, "RPBE": 0.34, "range": "0.12 eV, 29% of their mean size (0.03 eV without RPBE)", "signs": "agree"}, "rates": {"about": "By transition-state theory, at kT/h over the highest in free energy of the top and the two sides, with no tunnelling, diffusion or count of equivalent paths. Where two fragments meet, a constant is per site, and is to be multiplied by both coverages. The adsorbate's atoms vibrate harmonically on a rigid slab, with imaginary modes and those under 50 cm⁻¹ raised to that, which understates the entropy of what is loosely bound.", "°C": [200, 300, 400], "forward": {"rev-vdW-DF2_zero_point_change_to_the_top_eV": -0.14, "rev-vdW-DF2_prefactor_over_the_top_at_300_°C_per_s": "1.3e+13", "log10_rate_constant_per_s": {"rev-vdW-DF2": [-0.5, 2.0, 3.7], "r²SCAN+rVV10": [-1.3, 1.2, 3.1], "optB88-vdW": [-0.6, 1.8, 3.5], "RPBE": [0.7, 2.9, 4.5], "range": [2.0, 1.7, 1.4], "range_without_RPBE": [0.8, 0.8, 0.6]}}, "backward": {"rev-vdW-DF2_zero_point_change_to_the_top_eV": -0.13, "rev-vdW-DF2_prefactor_over_the_top_at_300_°C_per_s": "4.3e+12", "log10_rate_constant_per_s": {"rev-vdW-DF2": [3.8, 5.4, 6.5], "r²SCAN+rVV10": [2.8, 4.5, 5.8], "optB88-vdW": [3.3, 5.0, 6.1], "RPBE": [3.7, 5.3, 6.4], "range": [1.0, 0.9, 0.7], "range_without_RPBE": [1.0, 0.9, 0.7]}}}, "in_rev-vdW-DF2": {"apart": {"CH3NC(CH2)O*": "C to 1 Ru; C to 2 Ru; O to 1 Ru; N to 2 Ru", "O*": "O to 3 Ru", "CH3NC(CH)O*": "C to 2 Ru; N to 2 Ru", "OH*": "O to 3 Ru"}, "along_the_path": {"before": {"eV_against_the_top_on_the_structures_mesh": -0.86, "parting_C1–H2_Å": 1.1, "forming_H2–O11_Å": 2.66, "bonded": "C to 2 Ru; H to 1 Ru; N to 2 Ru; O to 3 Ru"}, "top": {"eV_against_the_top_on_the_structures_mesh": 0.0, "parting_C1–H2_Å": 1.45, "forming_H2–O11_Å": 1.29, "bonded": "C to 2 Ru; H to 1 Ru; N to 2 Ru; O to 3 Ru"}, "after": {"eV_against_the_top_on_the_structures_mesh": -0.95, "parting_C1–H2_Å": 2.84, "forming_H2–O11_Å": 0.99, "bonded": "C to 2 Ru; N to 2 Ru; O to 2 Ru"}}, "at_the_top": {"bonds_to_the_slab_Å": {"C1–Ru(s)": [2.13, 2.18], "H2–Ru(s)": [1.92], "N6–Ru(s)": [2.12, 2.12], "O11–Ru(s)": [2.05, 2.06, 2.23]}, "own_bonds_Å": {"C1–C4": 1.48, "C4–O5": 1.22, "C4–N6": 1.45, "N6–C7": 1.48}, "bader_charge_e": -1.39, "bader_charges_e": {"C1": -0.46, "C4": 1.23, "O5": -1.09, "N6": -0.98, "C7": 0.3, "O11": -0.92}, "work_function_eV": {"clean": 5.2, "with_it": 5.51}, "d_band_centre_of_the_bonded_atoms_when_clean_eV": -1.38, "largest_move_of_a_slab_atom_Å": 0.12, "wavenumbers_cm-1": "1487i 70 115 140 222 231 263 299 313 357 370 423 500 551 661 693 757 784 987 1030 1074 1098 1107 1144 1342 1365 1381 1414 1646 2832 2956 2963 3010", "structure_Å": "C1 0.00 0.00 1.60; H2 1.44 -0.13 1.67; H3 -0.16 -0.85 2.29; C4 -0.12 1.28 2.34; O5 -0.31 1.33 3.55; N6 0.03 2.50 1.58; C7 0.12 3.66 2.50; H8 -0.77 3.73 3.14; H9 0.21 4.59 1.90; H10 1.01 3.57 3.14; O11 2.70 -0.19 1.39; Ru(s) 1.17 -0.20 -0.23; Ru(s) -1.48 -0.22 0.09; Ru(s) 1.14 2.54 -0.22; Ru(s) -1.49 2.55 0.11; Ru(s) 3.45 1.17 0.05; Ru(s) 3.42 -1.57 0.04"}}, "run_times": ["a search for a fragment's poses with the learned potential PET-MAD (66 atoms): 347 s on 16 vCPUs (AMD EPYC).", "a search for a step's saddles with the learned potential PET-MAD (67 atoms): 548 s on 16 vCPUs (Intel Xeon).", "rev-vdW-DF2 search for a saddle and its ends in our DFT code, with the learned potential PET-MAD choosing the steps, 2 runs (67 atoms): 593 to 737 s each on 16 vCPUs (AMD EPYC, Intel Xeon).", "rev-vdW-DF2 relaxation of a slab in our DFT code (56 atoms): 27 s on 16 vCPUs (AMD EPYC).", "rev-vdW-DF2 single point on a slab in our DFT code, with a search for lower electronic states, 3 runs (56 to 67 atoms): 19 to 222 s each on 16 vCPUs (AMD EPYC).", "r²SCAN+rVV10 single point on a slab in our DFT code, with a search for lower electronic states, 2 runs (56 to 67 atoms): 134 to 469 s each on 16 vCPUs (AMD EPYC, Intel Xeon).", "optB88-vdW single point on a slab in our DFT code, with a search for lower electronic states, 2 runs (56 to 67 atoms): 45 to 48 s each on 16 vCPUs (AMD EPYC).", "RPBE single point on a slab in our DFT code, with a search for lower electronic states, 2 runs (56 to 67 atoms): 40 to 65 s each on 16 vCPUs (AMD EPYC, Intel Xeon).", "searches for saddles and their ends with a learned potential, and not DFT (67 atoms): 17 s on one shared H100.", "rev-vdW-DF2 force constants of an adsorbate by finite differences in our DFT code, 2 runs (67 atoms): 579 to 608 s each on 16 vCPUs (AMD EPYC, Intel Xeon)."]}